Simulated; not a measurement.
{"series": "on amorphous SiO₂ with 4.1 OH per nm²: SiMeL₃ binds at O–H and loses L as HL", "what_changes": "the ligand L", "about": "These values are gathered from the members' own records, and the series may have further members that aren't given here. A pair of members is compared in the methods that have both. The methods disagree on it if two put it in opposite orders, each by more than any stated margin, and it's otherwise too close to tell if one is within that margin. Signs are counted likewise. A percentage is null where the mean size is within the margin. Agreement between methods doesn't show that they're right.", "quantities": [{"quantity": "the barrier from the lowest earlier minimum on the surface to the saddle, in eV", "methods_and_checks": ["Plane-wave PAW DFT on slabs in VASP 6.6.1, with no zero-point terms. A learned potential proposed the structures, r²SCAN+rVV10 converged them, and any other method is a single point on those. This sort of step missed our check against measurements. Against 4 measured apparent activation energies, of silanes with silica's OH and of water with Al–CH₃, with zero-point terms added, r²SCAN+rVV10 was off by 0.27 eV on average (31% of their mean size), and too low in 2. On the same structures the error was 0.26 eV (30%) in HSE06-D3(BJ), 0.28 eV (33%) in rev-vdW-DF2, 0.48 eV (56%) in RPBE. Of 5 differences over 0.3 eV between those cases, r²SCAN+rVV10 had the right sign in 3, and was off by 0.45 eV (55%) on average. One reference was measured in supercritical CO₂, and one is our slope through two measured rates. No barrier of a metal precursor, or on a nitride, was checked. As a rough test of energies, one molecule's ligand exchanges in r²SCAN+rVV10 released this share of a whole cycle's measured heat, which includes the film's condensation: 72% for Al₂O₃. These checks, and any counts of repeated searches, are from calculations in our DFT code, another code. On our DFT code's structures for 81 cases, VASP's barriers and energies differed from that code's by a mean 0.016 eV in r²SCAN+rVV10 (1.4% of their mean size), by 0.009 eV or less in HSE06-D3(BJ) and RPBE (under 1%), and by 0.031 eV in rev-vdW-DF2 (3%). In the 38 quickest of 64 cases that were repeated whole, r²SCAN+rVV10's values differed by a median 0.013 eV (1%). But three of those searches ended with another path or site, and had values up to fourfold, or 1.5 eV, apart. RPBE has no dispersion term, so can put a state that dispersion binds, as it does a large adsorbed molecule, far too high. The methods' agreement is therefore also counted without it. A value “on a cluster” is a hybrid's on the slab, corrected to the named method on a cluster that is cut from it, and so isn't independent of that hybrid's."], "members": [{"member": "Cl", "note": "It lies at whichever site of one amorphous patch its own search chose, so a difference from another member can be that of their sites.", "r²SCAN+rVV10": 1.17, "CCSD(T) on a cluster": 1.38, "HSE06-D3(BJ)": 1.35, "rev-vdW-DF2": 1.19, "RPBE": 1.21, "ωB97M-V on a cluster": 1.32}, {"member": "H", "note": "It lies at whichever site of one amorphous patch its own search chose, so a difference from another member can be that of their sites.", "r²SCAN+rVV10": 1.51, "CCSD(T) on a cluster": 1.86, "HSE06-D3(BJ)": 1.65, "rev-vdW-DF2": 1.48, "RPBE": 1.68, "ωB97M-V on a cluster": 1.81}, {"member": "NMe₂", "note": "It lies at whichever site of one amorphous patch its own search chose, so a difference from another member can be that of their sites.", "r²SCAN+rVV10": 0.89, "HSE06-D3(BJ)": 0.99, "rev-vdW-DF2": 0.83, "RPBE": 1.05, "ωB97M-V on a cluster": 0.92}, {"member": "OMe", "note": "It lies at whichever site of one amorphous patch its own search chose, so a difference from another member can be that of their sites.", "r²SCAN+rVV10": 1.28, "CCSD(T) on a cluster": 1.43, "HSE06-D3(BJ)": 1.35, "rev-vdW-DF2": 1.21, "RPBE": 1.03, "ωB97M-V on a cluster": 1.37}], "agreement": {"margin": 0.03, "all methods but CCSD(T) on a cluster and RPBE and ωB97M-V on a cluster": {"on_each_member's_sign": {"agree": 4, "disagree": 0}, "on_each_pair's_order": {"agree": 5, "disagree": 0, "too_close_to_tell": 1}}, "all methods": {"on_each_member's_sign": {"agree": 4, "disagree": 0}, "on_each_pair's_order": {"agree": 4, "disagree": 1, "too_close_to_tell": 1}}, "HSE06-D3(BJ) against r²SCAN+rVV10": {"on_each_member's_sign": {"agree": 4, "disagree": 0}, "on_each_pair's_order": {"agree": 5, "disagree": 0, "too_close_to_tell": 1}, "mean_difference": 0.123, "mean_absolute_difference_as_percent_of_the_mean_size": 10.1, "mean_absolute_difference_in_changes_between_members_as_percent_of_their_mean_size": 18.8}, "rev-vdW-DF2 against r²SCAN+rVV10": {"on_each_member's_sign": {"agree": 4, "disagree": 0}, "on_each_pair's_order": {"agree": 5, "disagree": 0, "too_close_to_tell": 1}, "mean_difference": -0.035, "mean_absolute_difference_as_percent_of_the_mean_size": 3.7, "mean_absolute_difference_in_changes_between_members_as_percent_of_their_mean_size": 15.2}, "RPBE against r²SCAN+rVV10": {"on_each_member's_sign": {"agree": 4, "disagree": 0}, "on_each_pair's_order": {"agree": 4, "disagree": 1, "too_close_to_tell": 1}, "mean_difference": 0.03, "mean_absolute_difference_as_percent_of_the_mean_size": 12.8, "mean_absolute_difference_in_changes_between_members_as_percent_of_their_mean_size": 70.1}, "ωB97M-V on a cluster against r²SCAN+rVV10": {"on_each_member's_sign": {"agree": 4, "disagree": 0}, "on_each_pair's_order": {"agree": 6, "disagree": 0}, "mean_difference": 0.143, "mean_absolute_difference_as_percent_of_the_mean_size": 11.8, "mean_absolute_difference_in_changes_between_members_as_percent_of_their_mean_size": 44.2}, "CCSD(T) on a cluster against r²SCAN+rVV10": {"on_each_member's_sign": {"agree": 3, "disagree": 0}, "on_each_pair's_order": {"agree": 3, "disagree": 0}, "mean_difference": 0.237, "mean_absolute_difference_as_percent_of_the_mean_size": 17.9, "mean_absolute_difference_in_changes_between_members_as_percent_of_their_mean_size": 58.8}}}, {"quantity": "the largest rise on the whole way from the reactants to the products, any desorption included, in eV", "methods_and_checks": ["Plane-wave PAW DFT on slabs in VASP 6.6.1, with no zero-point terms. A learned potential proposed the structures, r²SCAN+rVV10 converged them, and any other method is a single point on those. This sort of step missed our check against measurements. Against 4 measured apparent activation energies, of silanes with silica's OH and of water with Al–CH₃, with zero-point terms added, r²SCAN+rVV10 was off by 0.27 eV on average (31% of their mean size), and too low in 2. On the same structures the error was 0.26 eV (30%) in HSE06-D3(BJ), 0.28 eV (33%) in rev-vdW-DF2, 0.48 eV (56%) in RPBE. Of 5 differences over 0.3 eV between those cases, r²SCAN+rVV10 had the right sign in 3, and was off by 0.45 eV (55%) on average. One reference was measured in supercritical CO₂, and one is our slope through two measured rates. No barrier of a metal precursor, or on a nitride, was checked. As a rough test of energies, one molecule's ligand exchanges in r²SCAN+rVV10 released this share of a whole cycle's measured heat, which includes the film's condensation: 72% for Al₂O₃. These checks, and any counts of repeated searches, are from calculations in our DFT code, another code. On our DFT code's structures for 81 cases, VASP's barriers and energies differed from that code's by a mean 0.016 eV in r²SCAN+rVV10 (1.4% of their mean size), by 0.009 eV or less in HSE06-D3(BJ) and RPBE (under 1%), and by 0.031 eV in rev-vdW-DF2 (3%). In the 38 quickest of 64 cases that were repeated whole, r²SCAN+rVV10's values differed by a median 0.013 eV (1%). But three of those searches ended with another path or site, and had values up to fourfold, or 1.5 eV, apart. RPBE has no dispersion term, so can put a state that dispersion binds, as it does a large adsorbed molecule, far too high. The methods' agreement is therefore also counted without it. A value “on a cluster” is a hybrid's on the slab, corrected to the named method on a cluster that is cut from it, and so isn't independent of that hybrid's."], "members": [{"member": "Cl", "note": "It lies at whichever site of one amorphous patch its own search chose, so a difference from another member can be that of their sites.", "r²SCAN+rVV10": 1.17, "CCSD(T) on a cluster": 1.38, "HSE06-D3(BJ)": 1.35, "rev-vdW-DF2": 1.19, "RPBE": 1.41, "ωB97M-V on a cluster": 1.32}, {"member": "H", "note": "It lies at whichever site of one amorphous patch its own search chose, so a difference from another member can be that of their sites.", "r²SCAN+rVV10": 1.51, "CCSD(T) on a cluster": 1.86, "HSE06-D3(BJ)": 1.65, "rev-vdW-DF2": 1.48, "RPBE": 1.81, "ωB97M-V on a cluster": 1.81}, {"member": "NMe₂", "note": "It lies at whichever site of one amorphous patch its own search chose, so a difference from another member can be that of their sites.", "r²SCAN+rVV10": 0.89, "HSE06-D3(BJ)": 0.99, "rev-vdW-DF2": 0.83, "RPBE": 1.16, "ωB97M-V on a cluster": 0.92}, {"member": "OMe", "note": "It lies at whichever site of one amorphous patch its own search chose, so a difference from another member can be that of their sites.", "r²SCAN+rVV10": 1.28, "CCSD(T) on a cluster": 1.43, "HSE06-D3(BJ)": 1.35, "rev-vdW-DF2": 1.21, "RPBE": 1.16, "ωB97M-V on a cluster": 1.37}], "agreement": {"margin": 0.03, "all methods but CCSD(T) on a cluster and RPBE and ωB97M-V on a cluster": {"on_each_member's_sign": {"agree": 4, "disagree": 0}, "on_each_pair's_order": {"agree": 5, "disagree": 0, "too_close_to_tell": 1}}, "all methods": {"on_each_member's_sign": {"agree": 4, "disagree": 0}, "on_each_pair's_order": {"agree": 4, "disagree": 1, "too_close_to_tell": 1}}, "HSE06-D3(BJ) against r²SCAN+rVV10": {"on_each_member's_sign": {"agree": 4, "disagree": 0}, "on_each_pair's_order": {"agree": 5, "disagree": 0, "too_close_to_tell": 1}, "mean_difference": 0.123, "mean_absolute_difference_as_percent_of_the_mean_size": 10.1, "mean_absolute_difference_in_changes_between_members_as_percent_of_their_mean_size": 18.8}, "rev-vdW-DF2 against r²SCAN+rVV10": {"on_each_member's_sign": {"agree": 4, "disagree": 0}, "on_each_pair's_order": {"agree": 5, "disagree": 0, "too_close_to_tell": 1}, "mean_difference": -0.035, "mean_absolute_difference_as_percent_of_the_mean_size": 3.7, "mean_absolute_difference_in_changes_between_members_as_percent_of_their_mean_size": 15.2}, "RPBE against r²SCAN+rVV10": {"on_each_member's_sign": {"agree": 4, "disagree": 0}, "on_each_pair's_order": {"agree": 4, "disagree": 1, "too_close_to_tell": 1}, "mean_difference": 0.172, "mean_absolute_difference_as_percent_of_the_mean_size": 19.2, "mean_absolute_difference_in_changes_between_members_as_percent_of_their_mean_size": 65.5}, "ωB97M-V on a cluster against r²SCAN+rVV10": {"on_each_member's_sign": {"agree": 4, "disagree": 0}, "on_each_pair's_order": {"agree": 6, "disagree": 0}, "mean_difference": 0.143, "mean_absolute_difference_as_percent_of_the_mean_size": 11.8, "mean_absolute_difference_in_changes_between_members_as_percent_of_their_mean_size": 44.2}, "CCSD(T) on a cluster against r²SCAN+rVV10": {"on_each_member's_sign": {"agree": 3, "disagree": 0}, "on_each_pair's_order": {"agree": 3, "disagree": 0}, "mean_difference": 0.237, "mean_absolute_difference_as_percent_of_the_mean_size": 17.9, "mean_absolute_difference_in_changes_between_members_as_percent_of_their_mean_size": 58.8}}}, {"quantity": "the saddle's energy from the gas, in eV", "methods_and_checks": ["Plane-wave PAW DFT on slabs in VASP 6.6.1, with no zero-point terms. A learned potential proposed the structures, r²SCAN+rVV10 converged them, and any other method is a single point on those. This sort of step missed our check against measurements. Against 4 measured apparent activation energies, of silanes with silica's OH and of water with Al–CH₃, with zero-point terms added, r²SCAN+rVV10 was off by 0.27 eV on average (31% of their mean size), and too low in 2. On the same structures the error was 0.26 eV (30%) in HSE06-D3(BJ), 0.28 eV (33%) in rev-vdW-DF2, 0.48 eV (56%) in RPBE. Of 5 differences over 0.3 eV between those cases, r²SCAN+rVV10 had the right sign in 3, and was off by 0.45 eV (55%) on average. One reference was measured in supercritical CO₂, and one is our slope through two measured rates. No barrier of a metal precursor, or on a nitride, was checked. As a rough test of energies, one molecule's ligand exchanges in r²SCAN+rVV10 released this share of a whole cycle's measured heat, which includes the film's condensation: 72% for Al₂O₃. These checks, and any counts of repeated searches, are from calculations in our DFT code, another code. On our DFT code's structures for 81 cases, VASP's barriers and energies differed from that code's by a mean 0.016 eV in r²SCAN+rVV10 (1.4% of their mean size), by 0.009 eV or less in HSE06-D3(BJ) and RPBE (under 1%), and by 0.031 eV in rev-vdW-DF2 (3%). In the 38 quickest of 64 cases that were repeated whole, r²SCAN+rVV10's values differed by a median 0.013 eV (1%). But three of those searches ended with another path or site, and had values up to fourfold, or 1.5 eV, apart. RPBE has no dispersion term, so can put a state that dispersion binds, as it does a large adsorbed molecule, far too high. The methods' agreement is therefore also counted without it. A value “on a cluster” is a hybrid's on the slab, corrected to the named method on a cluster that is cut from it, and so isn't independent of that hybrid's."], "members": [{"member": "Cl", "note": "It lies at whichever site of one amorphous patch its own search chose, so a difference from another member can be that of their sites.", "r²SCAN+rVV10": 0.46, "CCSD(T) on a cluster": 0.56, "HSE06-D3(BJ)": 0.48, "rev-vdW-DF2": 0.49, "RPBE": 1.41, "ωB97M-V on a cluster": 0.48}, {"member": "H", "note": "It lies at whichever site of one amorphous patch its own search chose, so a difference from another member can be that of their sites.", "r²SCAN+rVV10": 1.02, "CCSD(T) on a cluster": 1.3, "HSE06-D3(BJ)": 1.06, "rev-vdW-DF2": 0.98, "RPBE": 1.81, "ωB97M-V on a cluster": 1.24}, {"member": "NMe₂", "note": "It lies at whichever site of one amorphous patch its own search chose, so a difference from another member can be that of their sites.", "r²SCAN+rVV10": -0.48, "HSE06-D3(BJ)": -0.37, "rev-vdW-DF2": -0.46, "RPBE": 1.16, "ωB97M-V on a cluster": -0.46}, {"member": "OMe", "note": "It lies at whichever site of one amorphous patch its own search chose, so a difference from another member can be that of their sites.", "r²SCAN+rVV10": 0.02, "CCSD(T) on a cluster": 0.1, "HSE06-D3(BJ)": 0.03, "rev-vdW-DF2": -0.02, "RPBE": 1.16, "ωB97M-V on a cluster": 0.04}], "agreement": {"margin": 0.03, "all methods but CCSD(T) on a cluster and RPBE and ωB97M-V on a cluster": {"on_each_member's_sign": {"agree": 3, "disagree": 0, "too_close_to_tell": 1}, "on_each_pair's_order": {"agree": 6, "disagree": 0}}, "all methods": {"on_each_member's_sign": {"agree": 2, "disagree": 1, "too_close_to_tell": 1}, "on_each_pair's_order": {"agree": 5, "disagree": 0, "too_close_to_tell": 1}}, "HSE06-D3(BJ) against r²SCAN+rVV10": {"on_each_member's_sign": {"agree": 3, "disagree": 0, "too_close_to_tell": 1}, "on_each_pair's_order": {"agree": 6, "disagree": 0}, "mean_difference": 0.045, "mean_absolute_difference_as_percent_of_the_mean_size": 9.1, "mean_absolute_difference_in_changes_between_members_as_percent_of_their_mean_size": 6.5}, "rev-vdW-DF2 against r²SCAN+rVV10": {"on_each_member's_sign": {"agree": 3, "disagree": 0, "too_close_to_tell": 1}, "on_each_pair's_order": {"agree": 6, "disagree": 0}, "mean_difference": -0.0075, "mean_absolute_difference_as_percent_of_the_mean_size": 6.6, "mean_absolute_difference_in_changes_between_members_as_percent_of_their_mean_size": 5.5}, "RPBE against r²SCAN+rVV10": {"on_each_member's_sign": {"agree": 2, "disagree": 1, "too_close_to_tell": 1}, "on_each_pair's_order": {"agree": 5, "disagree": 0, "too_close_to_tell": 1}, "mean_difference": 1.13, "mean_absolute_difference_as_percent_of_the_mean_size": 228.3, "mean_absolute_difference_in_changes_between_members_as_percent_of_their_mean_size": 55.5}, "ωB97M-V on a cluster against r²SCAN+rVV10": {"on_each_member's_sign": {"agree": 3, "disagree": 0, "too_close_to_tell": 1}, "on_each_pair's_order": {"agree": 6, "disagree": 0}, "mean_difference": 0.07, "mean_absolute_difference_as_percent_of_the_mean_size": 14.1, "mean_absolute_difference_in_changes_between_members_as_percent_of_their_mean_size": 12.1}, "CCSD(T) on a cluster against r²SCAN+rVV10": {"on_each_member's_sign": {"agree": 2, "disagree": 0, "too_close_to_tell": 1}, "on_each_pair's_order": {"agree": 3, "disagree": 0}, "mean_difference": 0.153, "mean_absolute_difference_as_percent_of_the_mean_size": 30.7, "mean_absolute_difference_in_changes_between_members_as_percent_of_their_mean_size": 20.0}}}, {"quantity": "the adsorption energy, in eV", "methods_and_checks": ["Plane-wave PAW DFT on slabs in VASP 6.6.1, with no zero-point terms. A learned potential proposed the structures, r²SCAN+rVV10 converged them, and any other method is a single point on those. This sort of step missed our check against measurements. Against 4 measured apparent activation energies, of silanes with silica's OH and of water with Al–CH₃, with zero-point terms added, r²SCAN+rVV10 was off by 0.27 eV on average (31% of their mean size), and too low in 2. On the same structures the error was 0.26 eV (30%) in HSE06-D3(BJ), 0.28 eV (33%) in rev-vdW-DF2, 0.48 eV (56%) in RPBE. Of 5 differences over 0.3 eV between those cases, r²SCAN+rVV10 had the right sign in 3, and was off by 0.45 eV (55%) on average. One reference was measured in supercritical CO₂, and one is our slope through two measured rates. No barrier of a metal precursor, or on a nitride, was checked. As a rough test of energies, one molecule's ligand exchanges in r²SCAN+rVV10 released this share of a whole cycle's measured heat, which includes the film's condensation: 72% for Al₂O₃. These checks, and any counts of repeated searches, are from calculations in our DFT code, another code. On our DFT code's structures for 81 cases, VASP's barriers and energies differed from that code's by a mean 0.016 eV in r²SCAN+rVV10 (1.4% of their mean size), by 0.009 eV or less in HSE06-D3(BJ) and RPBE (under 1%), and by 0.031 eV in rev-vdW-DF2 (3%). In the 38 quickest of 64 cases that were repeated whole, r²SCAN+rVV10's values differed by a median 0.013 eV (1%). But three of those searches ended with another path or site, and had values up to fourfold, or 1.5 eV, apart. RPBE has no dispersion term, so can put a state that dispersion binds, as it does a large adsorbed molecule, far too high. The methods' agreement is therefore also counted without it. A value “on a cluster” is a hybrid's on the slab, corrected to the named method on a cluster that is cut from it, and so isn't independent of that hybrid's."], "members": [{"member": "Cl", "note": "It lies at whichever site of one amorphous patch its own search chose, so a difference from another member can be that of their sites.", "r²SCAN+rVV10": -0.71, "CCSD(T) on a cluster": -0.82, "HSE06-D3(BJ)": -0.87, "rev-vdW-DF2": -0.7, "RPBE": 0.21, "ωB97M-V on a cluster": -0.84}, {"member": "H", "note": "It lies at whichever site of one amorphous patch its own search chose, so a difference from another member can be that of their sites.", "r²SCAN+rVV10": -0.49, "CCSD(T) on a cluster": -0.56, "HSE06-D3(BJ)": -0.59, "rev-vdW-DF2": -0.51, "RPBE": 0.12, "ωB97M-V on a cluster": -0.57}, {"member": "NMe₂", "note": "It lies at whichever site of one amorphous patch its own search chose, so a difference from another member can be that of their sites.", "r²SCAN+rVV10": -1.37, "HSE06-D3(BJ)": -1.35, "rev-vdW-DF2": -1.29, "RPBE": 0.11, "ωB97M-V on a cluster": -1.38}, {"member": "OMe", "note": "It lies at whichever site of one amorphous patch its own search chose, so a difference from another member can be that of their sites.", "r²SCAN+rVV10": -1.26, "CCSD(T) on a cluster": -1.33, "HSE06-D3(BJ)": -1.32, "rev-vdW-DF2": -1.22, "RPBE": 0.13, "ωB97M-V on a cluster": -1.33}], "agreement": {"margin": 0.03, "all methods but CCSD(T) on a cluster and RPBE and ωB97M-V on a cluster": {"on_each_member's_sign": {"agree": 4, "disagree": 0}, "on_each_pair's_order": {"agree": 5, "disagree": 0, "too_close_to_tell": 1}}, "all methods": {"on_each_member's_sign": {"agree": 0, "disagree": 4}, "on_each_pair's_order": {"agree": 2, "disagree": 1, "too_close_to_tell": 3}}, "HSE06-D3(BJ) against r²SCAN+rVV10": {"on_each_member's_sign": {"agree": 4, "disagree": 0}, "on_each_pair's_order": {"agree": 5, "disagree": 0, "too_close_to_tell": 1}, "mean_difference": -0.075, "mean_absolute_difference_as_percent_of_the_mean_size": 8.9, "mean_absolute_difference_in_changes_between_members_as_percent_of_their_mean_size": 18.2}, "rev-vdW-DF2 against r²SCAN+rVV10": {"on_each_member's_sign": {"agree": 4, "disagree": 0}, "on_each_pair's_order": {"agree": 6, "disagree": 0}, "mean_difference": 0.0275, "mean_absolute_difference_as_percent_of_the_mean_size": 3.9, "mean_absolute_difference_in_changes_between_members_as_percent_of_their_mean_size": 10.3}, "RPBE against r²SCAN+rVV10": {"on_each_member's_sign": {"agree": 0, "disagree": 4}, "on_each_pair's_order": {"agree": 2, "disagree": 1, "too_close_to_tell": 3}, "mean_difference": 1.1, "mean_absolute_difference_as_percent_of_the_mean_size": 114.9, "mean_absolute_difference_in_changes_between_members_as_percent_of_their_mean_size": 96.6}, "ωB97M-V on a cluster against r²SCAN+rVV10": {"on_each_member's_sign": {"agree": 4, "disagree": 0}, "on_each_pair's_order": {"agree": 6, "disagree": 0}, "mean_difference": -0.0725, "mean_absolute_difference_as_percent_of_the_mean_size": 7.6, "mean_absolute_difference_in_changes_between_members_as_percent_of_their_mean_size": 11.6}, "CCSD(T) on a cluster against r²SCAN+rVV10": {"on_each_member's_sign": {"agree": 3, "disagree": 0}, "on_each_pair's_order": {"agree": 3, "disagree": 0}, "mean_difference": -0.0833, "mean_absolute_difference_as_percent_of_the_mean_size": 10.2, "mean_absolute_difference_in_changes_between_members_as_percent_of_their_mean_size": 5.2}}}, {"quantity": "the reaction energy, in eV", "methods_and_checks": ["Plane-wave PAW DFT on slabs in VASP 6.6.1, with no zero-point terms. A learned potential proposed the structures, r²SCAN+rVV10 converged them, and any other method is a single point on those. This sort of step missed our check against measurements. Against 4 measured apparent activation energies, of silanes with silica's OH and of water with Al–CH₃, with zero-point terms added, r²SCAN+rVV10 was off by 0.27 eV on average (31% of their mean size), and too low in 2. On the same structures the error was 0.26 eV (30%) in HSE06-D3(BJ), 0.28 eV (33%) in rev-vdW-DF2, 0.48 eV (56%) in RPBE. Of 5 differences over 0.3 eV between those cases, r²SCAN+rVV10 had the right sign in 3, and was off by 0.45 eV (55%) on average. One reference was measured in supercritical CO₂, and one is our slope through two measured rates. No barrier of a metal precursor, or on a nitride, was checked. As a rough test of energies, one molecule's ligand exchanges in r²SCAN+rVV10 released this share of a whole cycle's measured heat, which includes the film's condensation: 72% for Al₂O₃. These checks, and any counts of repeated searches, are from calculations in our DFT code, another code. On our DFT code's structures for 81 cases, VASP's barriers and energies differed from that code's by a mean 0.016 eV in r²SCAN+rVV10 (1.4% of their mean size), by 0.009 eV or less in HSE06-D3(BJ) and RPBE (under 1%), and by 0.031 eV in rev-vdW-DF2 (3%). In the 38 quickest of 64 cases that were repeated whole, r²SCAN+rVV10's values differed by a median 0.013 eV (1%). But three of those searches ended with another path or site, and had values up to fourfold, or 1.5 eV, apart. RPBE has no dispersion term, so can put a state that dispersion binds, as it does a large adsorbed molecule, far too high. The methods' agreement is therefore also counted without it. A value “on a cluster” is a hybrid's on the slab, corrected to the named method on a cluster that is cut from it, and so isn't independent of that hybrid's."], "members": [{"member": "Cl", "note": "It lies at whichever site of one amorphous patch its own search chose, so a difference from another member can be that of their sites.", "r²SCAN+rVV10": -0.64, "HSE06-D3(BJ)": -0.71, "rev-vdW-DF2": -0.59, "RPBE": -0.08}, {"member": "H", "note": "It lies at whichever site of one amorphous patch its own search chose, so a difference from another member can be that of their sites.", "r²SCAN+rVV10": -1.19, "HSE06-D3(BJ)": -1.17, "rev-vdW-DF2": -1.17, "RPBE": -0.69}, {"member": "NMe₂", "note": "It lies at whichever site of one amorphous patch its own search chose, so a difference from another member can be that of their sites.", "r²SCAN+rVV10": -1.49, "HSE06-D3(BJ)": -1.51, "rev-vdW-DF2": -1.41, "RPBE": -0.82, "ωB97M-V on a cluster": -1.53}, {"member": "OMe", "note": "It lies at whichever site of one amorphous patch its own search chose, so a difference from another member can be that of their sites.", "r²SCAN+rVV10": -0.9, "HSE06-D3(BJ)": -1.01, "rev-vdW-DF2": -0.89, "RPBE": -0.28}], "agreement": {"margin": 0.03, "all methods but RPBE and ωB97M-V on a cluster": {"on_each_member's_sign": {"agree": 4, "disagree": 0}, "on_each_pair's_order": {"agree": 6, "disagree": 0}}, "all methods": {"on_each_member's_sign": {"agree": 4, "disagree": 0}, "on_each_pair's_order": {"agree": 6, "disagree": 0}}, "HSE06-D3(BJ) against r²SCAN+rVV10": {"on_each_member's_sign": {"agree": 4, "disagree": 0}, "on_each_pair's_order": {"agree": 6, "disagree": 0}, "mean_difference": -0.045, "mean_absolute_difference_as_percent_of_the_mean_size": 5.2, "mean_absolute_difference_in_changes_between_members_as_percent_of_their_mean_size": 15.5}, "rev-vdW-DF2 against r²SCAN+rVV10": {"on_each_member's_sign": {"agree": 4, "disagree": 0}, "on_each_pair's_order": {"agree": 6, "disagree": 0}, "mean_difference": 0.04, "mean_absolute_difference_as_percent_of_the_mean_size": 3.8, "mean_absolute_difference_in_changes_between_members_as_percent_of_their_mean_size": 8.5}, "RPBE against r²SCAN+rVV10": {"on_each_member's_sign": {"agree": 4, "disagree": 0}, "on_each_pair's_order": {"agree": 6, "disagree": 0}, "mean_difference": 0.588, "mean_absolute_difference_as_percent_of_the_mean_size": 55.7, "mean_absolute_difference_in_changes_between_members_as_percent_of_their_mean_size": 20.1}}}]}